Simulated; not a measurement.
{"formula": "Na3Sb", "space_group": "P6_3/mmc", "property": "relaxed structure and ground state", "method": {"name": "MS2", "program": "VASP 6.6.1", "in_general": "The crystal is relaxed with density functional theory in VASP, a plane-wave PAW code, using MS2, a meta-GGA functional, with spin. DFT starts from a learned potential's guess (PET-MAD or PET-OMat) where that lies near the starting structure, and from the starting structure too where the guess goes far. A few collinear magnetic orders are tried wherever a moment survives, and the relaxation keeps the starting symmetry unless such an order lowers it. All this is at 0 K, for perfectly ordered crystals, without zero-point energy, spin–orbit coupling, a Hubbard U or long-range dispersion forces. VASP gives the energies, forces and stresses, and our own optimiser moves the atoms and the cell, with the stress corrected for the finite cutoff. In our tests, runs on one structure settled in states up to 0.17 eV per atom apart, and volumes were up to 8% too small."}, "values": {"volume_Å3_per_atom": 28.98, "density_g_per_cm3": 2.73, "formation_energy_eV_per_atom": -0.446, "band_gap_eV": 0.86, "least_direct_gap_eV": 0.86, "magnetic_order": "none"}, "structure": {"cell": {"a": 5.32, "c": 9.462}, "sites": [["Na", "2b", 0, 0, 0.25], ["Na", "4f", "1/3", "2/3", 0.583], ["Sb", "2c", "1/3", "2/3", 0.25]], "relaxed_in": "MS2", "starting_structure": "a measured one from the Crystallography Open Database", "before_relaxation": {"space_group": "P6_3/mmc", "cell": {"a": 5.355, "c": 9.496}, "sites": [["Na", "2b", 0, 0, 0.25], ["Na", "4f", "1/3", "2/3", 0.583], ["Sb", "2c", "1/3", "2/3", 0.25]]}}, "measured": ["Measured at an unlisted temperature: a = 5.355 Å and c = 9.496 Å (Zeitschrift für Physikalische Chemie, Abteilung B: Chemie der Elementarprozesse, Aufbau der Materie 37, 323, 1937; COD 1010292). Cells that old were often given in kX units, and so may be 0.2% too short. The relaxed volume is 1.7% smaller. In the measured cell, the relaxed fractional coordinates put every atom within 0.01 Å of its measured place."], "notes_on_the_results": {"notes": ["Relaxed Na₃Sb: space group P6_3/mmc, 8 atoms in the primitive cell, 28.98 Å³ per atom, 2.73 g/cm³", "Neighbours: Na1 has 3 Sb at 3.07 Å and 6 Na at 3.45 Å. Na2 has 4 Sb (1 at 3.15 and 3 at 3.45 Å) and 7 Na (1 at 3.16 and 6 at 3.45 Å). Sb has 11 Na (3 at 3.07, 2 at 3.15 and 6 at 3.45 Å).", "Formation energy: −0.446 eV per atom, from bcc Na (space group Im-3m) and rhombohedral Sb (space group R-3m).", "Magnetism: no moments survive from a start with parallel spins.", "Band gap (MS2): 0.86 eV, direct, at Γ."]}, "run_times": {"this_calculation": ["VASP, MS2 single point, 2 runs (8 atoms): 3.0 min (32 k-points, spin-polarised, light settings) and 3.3 min (144 k-points) on 4 vCPUs (AMD EPYC).", "The learned potential PET-OMat, finite-difference Hessian to precondition DFT's relaxation (8 atoms): 7 s on 4 vCPUs (Intel Xeon).", "VASP, MS2 relaxation (8 atoms, 75 k-points, 4 steps): 22 min on 16 vCPUs (AMD EPYC).", "VASP, MS2 single point with band energies (8 atoms, 144 k-points, bands at 67 k-points): 3.9 min on 16 vCPUs (AMD EPYC).", "Together these used 7.3 vCPU-hours."]}}